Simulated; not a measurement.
{"formula": "Hf7ZrO16", "space_group": "P1", "property": "point defect", "of": {"defect": "interstitial Zr"}, "method": {"name": "r²SCAN supercell at one k-point, searched from several starting structures in PBEsol, corrected for its size, and set against HSE06's band edges", "program": "VASP 6.6.1, with our DFT code for the band edges and the permittivity, and pydefect 0.10.1 for the correction", "known_error": "This sort of defect wasn't checked systematically, but donors' levels deeper than 0.1 eV were 0.4 eV from measured ones on average, and anion vacancies' 0.6 eV; formation energies were 0.5 eV off for Schottky and Frenkel pairs, nearly all in halides, and a like calculation of neutral oxygen vacancies was 0.8 eV off."}, "notes": ["Charges from +4 to 0 were calculated, in a supercell of 96 atoms whose images lie 10.1 Å apart. There, at one mean-value k-point, away from Γ, VASP relaxed eleven defect structures with PBEsol, and then, with r²SCAN, the best at each charge that the defect held. A relaxation stops, often at its first step in the second functional, once it is predicted to gain under 4 meV more in the first or 8 meV in the second, and that gain is counted. One that runs out of steps may have up to 50 meV left. The size correction (after Kumagai and Oba) uses a static permittivity of 20 to 24 by axis.", "The remaining notes are on the crystal's structure and ground state.", "The gap in r²SCAN is typically 20 to 30% too narrow, by our tests."], "caution": "Some of these results are doubtful; see the notes after them.", "values": {"host_band_gap_eV": 5.91, "stable_charges": [4, 3, 1, 0], "further_charges_may_be_stable": true, "transition_levels": [{"charges": "+4/+3", "above_valence_band_eV": 3.63, "below_conduction_band_eV": 2.27}, {"charges": "+3/+1", "above_valence_band_eV": 3.73, "below_conduction_band_eV": 2.17}, {"charges": "+1/0", "above_valence_band_eV": 4.12, "below_conduction_band_eV": 1.79}], "formation_energy_with_fermi_level_at_valence_band_top_eV": {"+4": -9.23, "+3": -5.6, "+2": -1.84, "+1": 1.86, "0": 5.98}, "formation_energy_with_fermi_level_in_mid_gap_eV": 2.58, "growth_for_these_energies": {"favours_the_defect": "most", "chemical_potentials_from_elements_at_0_K_eV": {"Zr": -0.4}, "in_equilibrium_with": ["the phases into which the crystal would decompose, in its place", "solid HfO₂ from the Materials Project", "solid ZrO (structure by analogy)"]}, "opposite_growth": {"chemical_potentials_from_elements_at_0_K_eV": {"Zr": -9.03}, "in_equilibrium_with": ["the phases into which the crystal would decompose, in its place", "O₂ gas at 1000 K and 1 bar", "solid HfO₂ from the Materials Project"], "adds_to_formation_energy_eV": 8.63}, "unpaired_electrons": {"+4": 0, "+3": 1, "+1": 1, "0": 0}, "capture_of_a_carrier": {"charge_before": 3, "captures": "hole", "zero_phonon_line_eV": 3.63, "relaxation_energy_eV": 1.09, "mean_phonon_energy_meV": 61, "huang_rhys_factor": null, "classical_barrier_to_nonradiative_capture_eV": 1.48, "emission_peak_if_radiative_eV": 2.54, "emission_width_at_300_K_eV": 0.67}}, "structure": {"cell": {"a": 7.137, "b": 7.146, "c": 7.276, "alpha": 119.25, "beta": 119.16, "gamma": 90.33}, "sites": [["Hf", "1a", 0, 0, 0], ["Hf", "1a", 0.0167, 0.0165, 0.4999], ["Hf", "1a", 0.0326, 0.5323, 0.5653], ["Hf", "1a", 0.0493, 0.5493, 0.065], ["Hf", "1a", 0.4997, 0.4991, 0.0001], ["Hf", "1a", 0.5324, 0.0313, 0.5646], ["Hf", "1a", 0.5497, 0.0486, 0.0646], ["Zr", "1a", 0.5174, 0.5161, 0.5013], ["O", "1a", 0.0004, 0.8604, 0.6645], ["O", "1a", 0.1216, 0.3709, 0.7642], ["O", "1a", 0.1782, 0.928, 0.3012], ["O", "1a", 0.1861, 0.5481, 0.398], ["O", "1a", 0.3207, 0.1787, 0.1639], ["O", "1a", 0.3693, 0.7268, 0.8975], ["O", "1a", 0.389, 0.1384, 0.8005], ["O", "1a", 0.4096, 0.6602, 0.2634], ["O", "1a", 0.5011, 0.359, 0.6654], ["O", "1a", 0.6224, 0.8726, 0.7653], ["O", "1a", 0.6784, 0.4272, 0.2992], ["O", "1a", 0.6877, 0.0481, 0.3991], ["O", "1a", 0.8202, 0.6811, 0.1643], ["O", "1a", 0.8688, 0.2279, 0.8988], ["O", "1a", 0.8918, 0.6402, 0.802], ["O", "1a", 0.9104, 0.1598, 0.2646]], "relaxed_in": "r²SCAN", "starting_structure": "an ordered model of a disordered alloy, made by putting other elements into a structure from the Materials Project or the Crystallography Open Database and relaxing it with the learned potential PET-OMat"}, "ground_state": {"method": "r²SCAN", "program": "our DFT code", "energy_above_hull_meV_per_atom": 20, "magnetic_order": "none"}, "notes_on_the_results": {"notes": ["Aligned by the mean electrostatic potential, HSE06's valence-band top lies 0.72 eV below r²SCAN's, and its conduction-band bottom 0.45 eV above r²SCAN's, whose gap is 4.74 eV with the supercell's settings. These values leave out spin–orbit coupling, which narrows the ground state's gap by 0.04 eV. Unless it is said below, a deep level stays put while those edges move, so its depth changes by that edge's shift.", "The level (+3/+1) takes more than one electron at once, but there the charge +2 lies 0.03 eV higher, so near that a negative U isn't shown.", "At a charge of +4, it has 6 O at 1.97 to 2.16 Å. At a charge of +3, with one unpaired electron and 75% of the atoms' spin on one Zr and one Hf, it has 6 O at 2.02 to 2.22 Å. At a charge of +1, with one unpaired electron and 46% of the atoms' spin on one Zr, it has 8 O at 2.13 to 2.57 Å, and one O atom has moved 0.7 Å away from it. At a charge of 0, it has 8 O at 2.17 to 2.59 Å and 1 Hf at 2.64 Å, and one O atom has moved 0.8 Å away from it.", "These energies put the crystal 20 meV per atom above its competing phases of other formulas, which is within the functional's error, so it is taken as level with them, which narrows the chemical potentials' range or fixes them. From its element at 0 K, whatever else that would form, it costs 0.39 eV less.", "At a charge of +3 the defect can capture a hole from the valence-band top, which frees 3.63 eV. The atoms then move, by 4.8 amu^½ Å in mass-weighted distance, and give 1.09 eV to phonons, so the emission peaks at 2.54 eV. Of that relaxation, 0.38 eV is the correction for the cell's size, mostly for the ions' polarisation beyond it. The motion and its forces are only those within the cell. By the forces that set off that motion, the phonons' mean energy is 61 meV, and so the Huang–Rhys factor is 18. That makes the band 0.61 eV wide at half its height in the cold, and 0.67 eV at 300 K. The two states' parabolas cross 1.5 eV up, which is the classical barrier to capture without light. Any error in HSE06's gap passes into these energies. Stiff modes rule the phonons' mean energy, and far softer ones the atoms' motion, so that Huang–Rhys factor can't be trusted. The hole is taken from its band's edge, though by this method it first traps itself in this crystal, by 0.54 eV, which would lower the zero-phonon line by as much. In our tests in GaN, this method's emission peaks were 0.15 to 0.9 eV too low.", "Where Zr has a partly filled d or f shell, its levels are less sure, since r²SCAN misplaces such a shell. No run was made at a negative charge, since the search stops where PBEsol shows no level of the defect's own for more electrons, so such a state isn't ruled out.", "O₂ is taken as no richer than at 1000 K and 1 bar, and all else is at 0 K. With the Fermi level less than 2.31 eV above the valence-band top its energy is below zero, so it would form until it had pushed the Fermi level back.", "The size correction reaches 2.1 eV, so the energy at a charge of +4 is less sure. Each charge's spin was chosen in PBEsol, at a k-point that splits degenerate levels, so a higher one may be the true one. Only its likeliest places were calculated, so a lower one may have been missed. Only the nearest neighbours are listed, so longer bonds may be left out. HSE06 often makes so wide a gap too narrow, by a few tenths of an eV or, in the widest, by over 2 eV, so levels may lie further from one edge or both than is given, and one just inside the true gap may be missed. The edges' error also passes into the formation energies of charged states, and of those with a shallow or localised carrier."]}, "run_times": {"this_property": ["Our DFT code, r²SCAN single point (24 atoms, 48 k-points): 9 s on 16 vCPUs (AMD EPYC).", "Our DFT code, HSE06 single point with band energies (24 atoms, 3×3×3 k-mesh, bands at 3 k-points): 2.9 min on 16 vCPUs (AMD EPYC).", "Our DFT code, r²SCAN single point with band energies (24 atoms, 4×4×4 k-mesh, bands at 4 k-points): 17 s on 16 vCPUs (AMD EPYC).", "Our DFT code, r²SCAN DFPT Γ-point phonons, permittivity and Born charges with their ground state (24 atoms, 48 k-points, 48-point k-mesh for the density and further k-points of its own for the field's response): 2.4 min on 16 vCPUs (AMD EPYC).", "pydefect, finite-size charge corrections, 15 runs: 2 to 3 s each on 4 vCPUs, summing to 32 s.", "Its runs, timed or not, include those on the perfect crystal, and any on an element, but not those behind its hull of competing phases."]}}